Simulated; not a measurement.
{"formula": "K3CoCl5", "space_group": "I4/mcm", "property": "relaxed structure and formation energy", "method": {"name": "r²SCAN+U+rVV10 (U = 2.3 eV on Co)", "program": "dft", "known_error": "On oxides and halides with a U in our tests, it missed measured formation enthalpies by 0.03 eV per atom and volumes by 2% on average. Its competing phases and elements may have used any of our builds. Put on one zero, their energies agreed within 0.13 meV per atom in nine of ten, but about one magnetic run in fifty ended in another state."}, "notes": ["A learned potential took the relaxation's first steps, and DFT finished it. No distortion of lower symmetry was looked for, except any that an order of spins or orbitals brings, so the crystal may be unstable against one.", "The hull is built from a list of measured and predicted phases of these elements, in the same method. Most of those were relaxed by a learned potential and then loosely by DFT, which in a few left the potential's cell as it was.", "The energies of the metals with a U, and of O₂, F₂ and Cl₂, each have a shift that is fitted to measured formation enthalpies.", "A label such as K1 counts that element's sites, in the structure's order.", "The formation energy is relative to bcc K, Co's fitted energy and Cl₂'s fitted energy.", "Our list of phases has no other structure of this formula, so none was compared.", "In our tests on five chlorides and bromides, the gap in r²SCAN with a U was up to 1.5 eV too narrow.", "r²SCAN+U+rVV10 can choose the wrong magnetic order, or give one to a crystal that really has none."], "caution": "Some of these results are doubtful; see the notes after them.", "structure": {"cell": {"a": 8.282, "c": 13.976}, "sites": [["K", "4a", 0, 0, 0.25], ["K", "8h", 0.158, 0.658, 0], ["Co", "4b", 0, 0.5, 0.25], ["Cl", "4c", 0, 0, 0], ["Cl", "16l", 0.151, 0.651, 0.3506]], "relaxed_in": "r²SCAN+U+rVV10 (U = 2.3 eV on Co)", "before_relaxation": {"source": "a calculated one from the Alexandria database", "space_group": "I4/mcm", "cell": {"a": 8.643, "c": 14.032}, "sites": [["K", "4a", 0, 0, 0.25], ["K", "8h", 0.1648, 0.6648, 0], ["Co", "4b", 0, 0.5, 0.25], ["Cl", "4c", 0, 0, 0], ["Cl", "16l", 0.1443, 0.6443, 0.3493]]}}, "values": {"formation_energy_eV_per_atom": -1.852, "energy_above_hull_meV_per_atom": 4, "band_gap_eV": 3.46, "gap_is_direct": false, "least_direct_gap_eV": 3.48, "density_g_per_cm3": 2.45, "volume_Å3_per_atom": 26.63, "magnetic_order": "antiferromagnetic", "kind_of_order_is_decided_in_this_method": false, "net_moment_μB_per_formula_unit": 0.0, "dimensions_of_bonding": 3, "is_polar": false, "nearest_neighbours_Å": {"Co–Cl": 2.26, "K–Cl": 3.06}, "neighbours": {"K1": "10 Cl (8 at 3.45 and 2 at 3.49 Å)", "K2": "8 Cl (2 at 3.06, 2 at 3.12 and 4 at 3.30 Å)", "Co": "4 Cl at 2.26 Å [CoCl₄ tetrahedron, angles 103 to 113°]", "Cl1": "6 K (4 at 3.12 and 2 at 3.49 Å)", "Cl2": "1 Co at 2.26 Å and 5 K (1 at 3.06, 2 at 3.30 and 2 at 3.45 Å)"}, "shortest_distances_of_other_pairs_Å": {"K–K": 3.7, "K–Co": 3.95}, "lowest_mixture_of_other_formulas": [{"formula": "KCoCl3", "space_group": "Pnma", "share_of_atoms": 0.556, "formation_energy_eV_per_atom": -1.556, "structure_is_by_analogy": true}, {"formula": "KCl", "space_group": "Fm-3m", "share_of_atoms": 0.444, "formation_energy_eV_per_atom": -2.232, "structure_is_from": "the Materials Project"}], "energy_above_that_mixture_meV_per_atom": 4}, "notes_on_the_results": {"notes": ["The lowest orders that were compared lie within 1 meV per magnetic atom of each other, so in this method the crystal would order only below about 10 K, if at all, unless other pairs of spins couple more strongly.", "The magnetic order is undecided, since the lowest states are too close to rank with confidence.", "The gap depends on the order: in r²SCAN+U+rVV10 and on the same k-points, another state, with a net moment of 3.0 μB per formula unit, has a gap that is 0.14 eV narrower.", "Occupations of the d shells' natural orbitals, out of 1 for each spin, with U = 2.3 eV on Co: Co, majority 1.00 × 5 and minority 0.99 × 2, 0.12 × 2, 0.10.", "The electrons with a U may settle in several states, and this is the lowest that a search found in this cell.", "The band gap is indirect, from Γ to the zone-boundary point k = (0, 0, 1). The least direct gap lies at a point near k = (0, 0, 0.4). Here k is in the reciprocal axes of the conventional cell."]}, "run_times": {"relaxation_and_ground_state": ["The learned potential PET-OMat, first guess at the structure, which DFT may not use (18 atoms): 8 s on 4 vCPUs (Intel Xeon).", "r²SCAN+U+rVV10 single point, 10 runs (spin-polarised): from 17 s (18 atoms, 16 k-points, light settings) to 39 s (36 atoms, 8 k-points, light settings) on 4 vCPUs (Intel Xeon), summing to 3.8 min.", "r²SCAN+U+rVV10 single point, 5 runs (spin-polarised): from 14 s (18 atoms, 75 k-points) to 22 s (36 atoms, 16 k-points, light settings) on 16 vCPUs (Intel Xeon), summing to 91 s.", "r²SCAN+U+rVV10 search for the lowest filling of the orbitals, 2 runs (18 atoms, 2×2×2 k-mesh, spin-polarised, light settings): 28 s to 1.9 min each on 4 vCPUs (Intel Xeon).", "r²SCAN+U+rVV10 relaxation (18 atoms, 16 k-points, spin-polarised, 5 steps): 11 s on 16 vCPUs (Intel Xeon).", "r²SCAN+U+rVV10 single point (18 atoms, 16 k-points, light settings): 25 s on 4 vCPUs (Intel Xeon).", "r²SCAN+U+rVV10 single point with band energies, 2 runs (18 atoms, 75 k-points, spin-polarised): 37 s (bands at 18 k-points) and 50 s (bands at 38 k-points) on 16 vCPUs (Intel Xeon).", "Together these used 78 vCPU-minutes."]}}